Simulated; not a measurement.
{"formula": "Cs2P3", "space_group": "Fmmm", "property": "electric field gradients and quadrupole couplings", "method": {"name": "r²SCAN+rVV10", "program": "dft", "known_error": "In our tests on 74 crystals, 83 quadrupole couplings of various elements lay typically 10% from the measured ones, and within 25% four times in five, though small ones can be far off."}, "notes": ["The gradients are for atoms at rest. Vzz is the tensor's principal value of largest size. A coupling is the size of eQVzz/h, for the isotope's tabulated quadrupole moment Q (Stone, IAEA, INDC(NDS)-0833, 2021). A site's number counts its element's sites in the structure's order."], "caution": "Some of these results are doubtful; see the notes after them.", "structure": {"cell": {"a": 9.389, "b": 9.996, "c": 14.922}, "sites": [["Cs", "8f", 0.25, 0.25, 0.25], ["Cs", "8h", 0, 0.2135, 0], ["P", "8i", 0, 0, 0.355], ["P", "16n", 0.1977, 0, 0.428]], "relaxed_in": "r²SCAN+rVV10", "starting_structure": "a measured one from the Crystallography Open Database"}, "values": {"sites": {"Cs1": {"Vzz_1e21_V_per_m2": 5.4, "asymmetry": 0.15, "Vzz_axis": "along a", "isotope": "133Cs", "quadrupole_coupling_size_MHz": 0.448, "highest_NQR_line_MHz": 0.096}, "Cs2": {"Vzz_1e21_V_per_m2": 8.17, "asymmetry": 0.41, "Vzz_axis": "along c", "isotope": "133Cs", "quadrupole_coupling_size_MHz": 0.678, "highest_NQR_line_MHz": 0.143}, "P1": {"Vzz_1e21_V_per_m2": 6.54, "asymmetry": 0.87}, "P2": {"Vzz_1e21_V_per_m2": 6.87, "asymmetry": 0.89}}}, "ground_state": {"method": "r²SCAN+rVV10", "program": "dft", "energy_above_hull_meV_per_atom": 0, "magnetic_order": "none"}, "notes_on_the_results": {"notes": ["Where the asymmetry is near 1, Vzz's sign and axis say little.", "The remaining notes are on the crystal's structure and ground state.", "At its size, the gap in r²SCAN+rVV10 is typically 20 to 40% too narrow, by our tests, and can be under half the real one."]}, "run_times": {"this_property": ["r²SCAN+rVV10 single point with electric field gradients (10 atoms, 128 k-points): 14 s on 4 vCPUs (AMD EPYC)."]}}